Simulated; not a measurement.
{"series": "Loss of F from PFₙ as a radical, in the gas", "what_changes": "the number of ligands, n", "about": "These values are gathered from the members' own records, and the series may have further members that aren't given here. A pair of members is compared in the methods that have both. The methods disagree on it if two put it in opposite orders, each by more than any stated margin, and it's otherwise too close to tell if one is within that margin. Signs are counted likewise. A percentage is null where the mean size is within the margin. Agreement between methods doesn't show that they're right.", "quantities": [{"quantity": "the reaction's enthalpy at 298 K, in kJ/mol", "methods_and_checks": ["Single points, in Gaussian bases, on PBE0-D3(BJ) structures, with shared vibrational and spin–orbit terms. CCSD(T) is in a triple-zeta basis, with MP2's correction to quadruple zeta. A member may never have been made. The check that follows covers only the members that are marked as within it. On 36 measured main-group bond enthalpies (nearly all to H, halogens or alkyls, and none of them to Ga or In), ωB97M-V is off by a mean of 10 kJ/mol (3.1%), and passes the marks that were set beforehand."], "members": [{"member": "PF5", "note": "It's within the check.", "ωB97M-V": 541.9, "PBE0-D3(BJ)": 521.6, "r²SCAN-D4": 526.9, "ωB97M(2)": 542.9, "CCSD(T)": 552.7}, {"member": "PF4", "note": "It's within the check.", "ωB97M-V": 225.2, "PBE0-D3(BJ)": 241.9, "r²SCAN-D4": 265.1, "ωB97M(2)": 222.1, "CCSD(T)": 225.8}, {"member": "PF3", "note": "It's within the check.", "ωB97M-V": 549.6, "PBE0-D3(BJ)": 527.4, "r²SCAN-D4": 536.7, "ωB97M(2)": 545.8, "CCSD(T)": 546.3}, {"member": "PF2", "note": "It's within the check.", "ωB97M-V": 505.5, "PBE0-D3(BJ)": 488.7, "r²SCAN-D4": 496.5, "ωB97M(2)": 494.6, "CCSD(T)": 490.3}], "agreement": {"margin": 4.0, "all methods": {"on_each_member's_sign": {"agree": 4, "disagree": 0}, "on_each_pair's_order": {"agree": 5, "disagree": 1}}, "PBE0-D3(BJ) against ωB97M-V": {"on_each_member's_sign": {"agree": 4, "disagree": 0}, "on_each_pair's_order": {"agree": 6, "disagree": 0}, "mean_difference": -10.6, "mean_absolute_difference_as_percent_of_the_mean_size": 4.2, "mean_absolute_difference_in_changes_between_members_as_percent_of_their_mean_size": 11.9}, "r²SCAN-D4 against ωB97M-V": {"on_each_member's_sign": {"agree": 4, "disagree": 0}, "on_each_pair's_order": {"agree": 6, "disagree": 0}, "mean_difference": 0.75, "mean_absolute_difference_as_percent_of_the_mean_size": 4.2, "mean_absolute_difference_in_changes_between_members_as_percent_of_their_mean_size": 16.7}, "ωB97M(2) against ωB97M-V": {"on_each_member's_sign": {"agree": 4, "disagree": 0}, "on_each_pair's_order": {"agree": 5, "disagree": 0, "too_close_to_tell": 1}, "mean_difference": -4.2, "mean_absolute_difference_as_percent_of_the_mean_size": 1.0, "mean_absolute_difference_in_changes_between_members_as_percent_of_their_mean_size": 3.6}, "CCSD(T) against ωB97M-V": {"on_each_member's_sign": {"agree": 4, "disagree": 0}, "on_each_pair's_order": {"agree": 5, "disagree": 1}, "mean_difference": -1.77, "mean_absolute_difference_as_percent_of_the_mean_size": 1.6, "mean_absolute_difference_in_changes_between_members_as_percent_of_their_mean_size": 8.1}}}, {"quantity": "the length of the bond that breaks, in Å", "methods_and_checks": ["Relaxed in PBE0-D3(BJ), in the DFT code. On 33 measured gas-phase bond lengths, PBE0-D3(BJ) is off by a mean of 0.009 Å (0.5%), and passes the marks that were set beforehand."], "members": [{"member": "PF5", "PBE0-D3(BJ)": 1.58}, {"member": "PF4", "PBE0-D3(BJ)": 1.603}, {"member": "PF3", "PBE0-D3(BJ)": 1.573}, {"member": "PF2", "PBE0-D3(BJ)": 1.585}]}]}